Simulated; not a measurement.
{"material": "amorphous B₀.₈Si₀.₂O₁.₆ on SiGe", "family": "amorphous insulators on silicon, germanium and other cubic channels", "design": {"channel": "SiGe", "host": "B", "guest": "Si", "share": 0.2, "nitrogen": 0}, "what": "one cell of amorphous B₀.₈Si₀.₂O₁.₆", "formula": "B40O80Si10", "method": "Quenched from the melt with the learned potential PET-MAD, which also gave the vibrations, and relaxed with its cell in r²SCAN (our DFT code). The gap with vibrations is from one snapshot, so its difference from the gap at rest is noisy. A gap is at Γ. It passes over one filled level for every 20 anions, and up to as many empty ones that are spread over fewer than ten atoms. The optical permittivity is from r²SCAN in VASP.", "check_against_measurements": {"summary": "This method failed its check, against internal photoemission from one group on 12 channels and photoemission from seven groups on silicon. Between channels, a change in the insulator's conduction edge over the channel's valence edge was 0.68 eV off (root mean square), where 0.5 was allowed and predicting no change gives 0.70. A change of insulator was 0.69 eV off for electrons, against 0.64, and 0.87 for holes, against 0.92. Without silica, both were about twice as far off as predicting no change. Against internal photoemission, the conduction edges of insulators other than silica lay 0.5 eV too low on silicon, on average, and 0.5 eV too high on germanium. Barriers for holes were 0.7 eV too high on average, and Al₂O₃'s and HfO₂'s on silicon 0.9 to 2.3 eV too high. Nine of the alloy channels weren't compared, SiGe among them. The channel's gap, which the barrier for electrons subtracts, is unchecked, as are the density, the permittivity and the bonds.", "properties": {}}, "caveats": ["By our own rule, a cell is partly crystallised if its cations' strongest Bragg peak is over half a perfect crystal's. Glassy ones have 0.15 to 0.4 of it, and some lie between.", "The hybrid's gaps of these glasses can miss those of real films by about 2 eV either way. Silica's is 9.9 eV against a measured 8.9 (Afanas'ev and Stesmans, 2000)."], "quench_ps": 13.8, "partly_crystallised": false, "density_g_cm3": 1.584, "optical_permittivity_zz": 1.911, "gap_ev": {"r2scan": 6.614, "hse06": 7.605, "dielectric_dependent_pbe0": 11.059, "dielectric_dependent_pbe0_with_vibrations": 10.552}, "cations": {"B": {"anions_around": 2.95, "median_bond_angstrom": 1.364}, "Si": {"anions_around": 4.0, "median_bond_angstrom": 1.616}}, "largest_force_left_ev_angstrom": 0.067, "structure_from_learned_potential": {"lattice_angstrom": [[12.843, 0.0, 0.0], [0.0, 12.843, 0.0], [0.0, 0.0, 12.843]], "sites_fractional": [["B", 0.3954, 0.9761, 0.5794], ["B", 0.0439, 0.0376, 0.1286], ["B", 0.095, 0.162, 0.2825], ["O", 0.5012, 0.9095, 0.1537], ["O", 0.553, 0.1626, 0.6556], ["B", 0.8201, 0.144, 0.2944], ["B", 0.6206, 0.5915, 0.6229], ["B", 0.1084, 0.5322, 0.4711], ["O", 0.0944, 0.0948, 0.2011], ["O", 0.6713, 0.8562, 0.1097], ["O", 0.5346, 0.5399, 0.587], ["B", 0.7586, 0.0615, 0.9193], ["O", 0.7077, 0.5873, 0.9146], ["O", 0.6458, 0.5909, 0.7247], ["O", 0.0853, 0.2871, 0.0896], ["O", 0.3525, 0.8783, 0.5919], ["O", 0.8564, 0.5598, 0.2036], ["B", 0.2587, 0.0187, 0.4568], ["B", 0.2222, 0.1942, 0.6922], ["O", 0.8384, 0.9765, 0.5631], ["B", 0.3431, 0.3196, 0.6001], ["O", 0.4915, 0.9939, 0.6167], ["O", 0.358, 0.7032, 0.5494], ["O", 0.1746, 0.7712, 0.1286], ["O", 0.1589, 0.012, 0.4928], ["B", 0.6572, 0.3551, 0.4768], ["O", 0.9111, 0.3741, 0.4297], ["O", 0.9608, 0.0828, 0.7491], ["O", 0.2443, 0.7606, 0.3983], ["Si", 0.5104, 0.513, 0.4647], ["O", 0.2255, 0.5777, 0.1062], ["O", 0.8721, 0.9004, 0.0886], ["O", 0.9799, 0.4342, 0.1035], ["B", 0.0803, 0.0299, 0.4206], ["O", 0.2736, 0.3822, 0.5497], ["O", 0.2414, 0.1013, 0.7385], ["B", 0.9836, 0.3747, 0.5079], ["O", 0.0106, 0.957, 0.3922], ["O", 0.3109, 0.2469, 0.6689], ["B", 0.074, 0.6812, 0.3586], ["B", 0.391, 0.7834, 0.6163], ["O", 0.5611, 0.8877, 0.8131], ["Si", 0.2612, 0.4614, 0.0804], ["B", 0.498, 0.3962, 0.8354], ["O", 0.9777, 0.301, 0.5839], ["O", 0.0267, 0.6333, 0.097], ["O", 0.4117, 0.8912, 0.3108], ["B", 0.0164, 0.3536, 0.0438], ["B", 0.9864, 0.8538, 0.4074], ["B", 0.3489, 0.4077, 0.9548], ["O", 0.7785, 0.0663, 0.2589], ["B", 0.8581, 0.1044, 0.7646], ["O", 0.5323, 0.6123, 0.3914], ["B", 0.7629, 0.0375, 0.6084], ["O", 0.2151, 0.5327, 0.4613], ["B", 0.3029, 0.8828, 0.8962], ["O", 0.0559, 0.6211, 0.4457], ["O", 0.6851, 0.6409, 0.5545], ["B", 0.143, 0.3116, 0.1765], ["O", 0.0504, 0.1805, 0.8818], ["O", 0.2182, 0.3865, 0.1721], ["O", 0.9075, 0.827, 0.4731], ["O", 0.3897, 0.4863, 0.4479], ["Si", 0.786, 0.8097, 0.0937], ["O", 0.0928, 0.9531, 0.0883], ["B", 0.0346, 0.2819, 0.672], ["O", 0.3863, 0.4433, 0.0509], ["B", 0.0386, 0.0935, 0.8221], ["B", 0.5696, 0.0659, 0.6166], ["O", 0.538, 0.4873, 0.8697], ["B", 0.4873, 0.8559, 0.2441], ["B", 0.7068, 0.7384, 0.5182], ["O", 0.869, 0.2264, 0.3296], ["O", 0.2783, 0.9426, 0.8119], ["O", 0.8631, 0.5691, 0.9992], ["O", 0.7598, 0.8097, 0.5758], ["O", 0.589, 0.4202, 0.4289], ["O", 0.9933, 0.3135, 0.7649], ["O", 0.5446, 0.7693, 0.2655], ["O", 0.4031, 0.3655, 0.8743], ["B", 0.0107, 0.2783, 0.8641], ["O", 0.1079, 0.0132, 0.8328], ["O", 0.1285, 0.2622, 0.2691], ["O", 0.6484, 0.3258, 0.579], ["O", 0.6621, 0.0312, 0.5764], ["O", 0.2798, 0.9352, 0.1864], ["Si", 0.4817, 0.7895, 0.8157], ["B", 0.7899, 0.6403, 0.2251], ["O", 0.6791, 0.0158, 0.8643], ["O", 0.0352, 0.7801, 0.3493], ["Si", 0.5492, 0.2875, 0.6482], ["B", 0.207, 0.02, 0.7962], ["B", 0.2935, 0.4655, 0.4864], ["O", 0.7879, 0.1055, 0.6859], ["O", 0.2569, 0.896, 0.989], ["O", 0.126, 0.2289, 0.6656], ["Si", 0.2012, 0.8897, 0.1005], ["Si", 0.6118, 0.6924, 0.3373], ["O", 0.7845, 0.738, 0.9893], ["O", 0.9468, 0.0677, 0.0945], ["O", 0.0753, 0.1291, 0.3811], ["O", 0.0598, 0.4478, 0.5124], ["O", 0.4544, 0.7577, 0.6955], ["O", 0.3401, 0.0449, 0.5214], ["O", 0.8165, 0.7385, 0.1927], ["O", 0.698, 0.6228, 0.275], ["O", 0.5376, 0.6905, 0.8678], ["B", 0.8374, 0.3064, 0.3967], ["B", 0.3219, 0.9429, 0.283], ["O", 0.5492, 0.3367, 0.7635], ["O", 0.1195, 0.6327, 0.2752], ["Si", 0.1371, 0.6556, 0.1532], ["O", 0.7765, 0.0416, 0.0214], ["O", 0.5604, 0.9426, 0.9879], ["B", 0.8348, 0.8742, 0.5351], ["O", 0.4477, 0.3291, 0.5845], ["B", 0.7856, 0.6332, 0.9675], ["B", 0.2992, 0.7302, 0.4696], ["B", 0.602, 0.9474, 0.8909], ["B", 0.8651, 0.0049, 0.07], ["O", 0.3783, 0.809, 0.8834], ["O", 0.673, 0.7653, 0.4211], ["O", 0.2405, 0.4179, 0.9589], ["O", 0.8273, 0.1228, 0.8654], ["O", 0.7349, 0.3123, 0.4175], ["B", 0.5806, 0.9026, 0.0839], ["O", 0.2737, 0.0073, 0.3523], ["Si", 0.6064, 0.5887, 0.8433], ["O", 0.9849, 0.3433, 0.9434], ["Si", 0.9325, 0.5504, 0.1015]]}, "structure_after_r2scan": {"lattice_angstrom": [[13.044, 0.128, -0.106], [0.128, 12.226, -0.441], [-0.106, -0.441, 13.123]], "sites_fractional": [["B", 0.4237, 0.9597, 0.5664], ["B", 0.0202, 0.0482, 0.1487], ["B", 0.1026, 0.1657, 0.2989], ["O", 0.5068, 0.9172, 0.1563], ["O", 0.5416, 0.1624, 0.6343], ["B", 0.8414, 0.1177, 0.3422], ["B", 0.6117, 0.6119, 0.625], ["B", 0.1081, 0.5432, 0.4587], ["O", 0.0354, 0.1065, 0.2394], ["O", 0.6602, 0.8469, 0.0781], ["O", 0.5293, 0.5615, 0.5776], ["B", 0.7531, 0.0561, 0.9218], ["O", 0.7006, 0.5636, 0.9058], ["O", 0.6312, 0.5991, 0.7251], ["O", 0.0903, 0.2651, 0.094], ["O", 0.3701, 0.8786, 0.6068], ["O", 0.852, 0.5545, 0.2122], ["B", 0.283, 0.0071, 0.4474], ["B", 0.2328, 0.1814, 0.6761], ["O", 0.8511, 0.9998, 0.5511], ["B", 0.3398, 0.3182, 0.5809], ["O", 0.5236, 0.9744, 0.5921], ["O", 0.3274, 0.6959, 0.5817], ["O", 0.1483, 0.7666, 0.0993], ["O", 0.1946, 0.0218, 0.5012], ["B", 0.6526, 0.3595, 0.4732], ["O", 0.9028, 0.3854, 0.4624], ["O", 0.9576, 0.0811, 0.741], ["O", 0.2517, 0.7672, 0.419], ["Si", 0.5045, 0.5227, 0.4585], ["O", 0.1992, 0.5602, 0.0857], ["O", 0.8588, 0.8919, 0.0904], ["O", 0.9739, 0.4117, 0.1198], ["B", 0.1102, 0.048, 0.4408], ["O", 0.2707, 0.3814, 0.5308], ["O", 0.2641, 0.0924, 0.7268], ["B", 0.9894, 0.3913, 0.5234], ["O", 0.0298, 0.9811, 0.4259], ["O", 0.3112, 0.2358, 0.637], ["B", 0.0803, 0.6949, 0.3444], ["B", 0.3784, 0.7781, 0.6426], ["O", 0.5312, 0.9121, 0.8252], ["Si", 0.2558, 0.4443, 0.0648], ["B", 0.4885, 0.4029, 0.8223], ["O", 0.9997, 0.3211, 0.5985], ["O", 0.0036, 0.6205, 0.0945], ["O", 0.4115, 0.8741, 0.2962], ["B", 0.0212, 0.3365, 0.0534], ["B", 0.0005, 0.8747, 0.4101], ["B", 0.3447, 0.3953, 0.9392], ["O", 0.8066, 0.0359, 0.297], ["B", 0.8578, 0.0896, 0.7693], ["O", 0.5245, 0.6219, 0.3868], ["B", 0.7707, 0.0518, 0.6017], ["O", 0.2125, 0.5357, 0.4451], ["B", 0.2937, 0.8882, 0.9079], ["O", 0.0582, 0.6332, 0.4249], ["O", 0.6786, 0.6714, 0.5747], ["B", 0.1596, 0.2922, 0.1713], ["O", 0.062, 0.1729, 0.8703], ["O", 0.2331, 0.3676, 0.1567], ["O", 0.915, 0.8393, 0.4553], ["O", 0.386, 0.4927, 0.4429], ["Si", 0.7739, 0.7975, 0.0882], ["O", 0.0891, 0.9725, 0.1117], ["B", 0.0555, 0.2899, 0.6801], ["O", 0.3782, 0.4465, 0.0323], ["B", 0.0455, 0.0874, 0.7997], ["B", 0.5814, 0.0663, 0.594], ["O", 0.514, 0.5048, 0.8592], ["B", 0.4947, 0.8528, 0.2359], ["B", 0.704, 0.7595, 0.5232], ["O", 0.8805, 0.2056, 0.3896], ["O", 0.2863, 0.9384, 0.8179], ["O", 0.8388, 0.5254, 0.0121], ["O", 0.7761, 0.8283, 0.5646], ["O", 0.5823, 0.422, 0.4248], ["O", 0.0256, 0.3294, 0.7755], ["O", 0.5624, 0.7707, 0.2556], ["O", 0.4007, 0.3588, 0.8573], ["B", 0.0325, 0.2803, 0.8661], ["O", 0.1169, 0.005, 0.7886], ["O", 0.1608, 0.2465, 0.2627], ["O", 0.6411, 0.3306, 0.5713], ["O", 0.6777, 0.0552, 0.5543], ["O", 0.2786, 0.9118, 0.1766], ["Si", 0.4695, 0.8003, 0.8387], ["B", 0.7807, 0.6361, 0.2334], ["O", 0.6627, 0.0343, 0.8707], ["O", 0.053, 0.8035, 0.3442], ["Si", 0.5433, 0.2936, 0.6349], ["B", 0.2201, 0.0141, 0.7794], ["B", 0.2908, 0.4679, 0.4737], ["O", 0.7808, 0.0982, 0.6987], ["O", 0.226, 0.9107, 0.9832], ["O", 0.1328, 0.2136, 0.6682], ["Si", 0.186, 0.8904, 0.0958], ["Si", 0.6104, 0.6979, 0.3424], ["O", 0.7904, 0.7113, 0.9902], ["O", 0.9298, 0.0685, 0.0978], ["O", 0.1138, 0.1482, 0.3999], ["O", 0.0606, 0.4682, 0.5119], ["O", 0.4268, 0.7498, 0.7279], ["O", 0.3776, 0.0171, 0.493], ["O", 0.7877, 0.7346, 0.1912], ["O", 0.7023, 0.6179, 0.2967], ["O", 0.5492, 0.7119, 0.882], ["B", 0.8385, 0.3055, 0.4273], ["B", 0.3212, 0.9254, 0.2717], ["O", 0.5465, 0.3459, 0.7505], ["O", 0.1212, 0.6426, 0.2583], ["Si", 0.118, 0.6499, 0.1362], ["O", 0.7657, 0.0377, 0.0219], ["O", 0.5513, 0.9732, 0.9985], ["B", 0.8469, 0.8911, 0.5206], ["O", 0.442, 0.3386, 0.5765], ["B", 0.777, 0.6013, 0.9692], ["B", 0.2869, 0.7279, 0.4952], ["B", 0.583, 0.9732, 0.9], ["B", 0.8526, 0.0001, 0.0708], ["O", 0.3749, 0.8165, 0.9176], ["O", 0.659, 0.7803, 0.4318], ["O", 0.2385, 0.3843, 0.9473], ["O", 0.8366, 0.0892, 0.8708], ["O", 0.7362, 0.3209, 0.4199], ["B", 0.5754, 0.9122, 0.0788], ["O", 0.2714, 0.9925, 0.3431], ["Si", 0.5996, 0.5951, 0.8421], ["O", 0.0029, 0.3412, 0.9518], ["Si", 0.9175, 0.5296, 0.1087]]}, "run_times": ["r²SCAN and HSE06 on the channel's crystal in our DFT code (8 atoms): 40 s on 16 vCPUs (AMD EPYC).", "melt, quench and vibrations of the glass with PET-MAD, 6 runs (130 atoms): 3,027 to 3,882 s each on 4 vCPUs (AMD EPYC).", "r²SCAN relaxation of the glass in our DFT code, 6 runs (130 atoms): 197 to 810 s each on 16 vCPUs (AMD EPYC, Intel Xeon).", "levels of the glass in our DFT code, once with HSE06 and twice with dielectric-dependent PBE0, 6 runs (130 atoms): 247 to 446 s each on 16 vCPUs (AMD EPYC).", "melt and quench of the insulator on the channel with PET-MAD, 10 runs (247 atoms): 593 to 1,406 s each on 16 vCPUs (AMD EPYC, Intel Xeon).", "r²SCAN relaxation of the stack in our DFT code, 10 runs (247 atoms): 156 to 352 s each on 16 vCPUs (AMD EPYC, Intel Xeon)."]}